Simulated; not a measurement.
{"formula": "YAgS2", "space_group": "P2/m", "property": "elastic stiffness", "method": {"name": "r²SCAN, from the stresses under strains of about 1% with the atoms relaxed, at 0 K", "program": "dft", "known_error": "In our tests of r²SCAN on semiconductors and insulators without moments, the bulk modulus was typically 6% from the measured one (167 crystals), and the shear modulus 4%, mostly too high (57)."}, "notes": ["The constants are the independent ones, in Voigt's notation, with x along a and y in the plane of a and b.", "The first three moduli are a polycrystal's, as Hill's means of Reuss's and Voigt's bounds, and they give the sound speeds and the Debye temperature. The hydrostatic bulk modulus is a single crystal's, in the limit of zero pressure. The minimum conductivity is Cahill's estimate of what vibrations alone would carry in the same solid fully disordered, at high temperature, and isn't the crystal's.", "An elastically stable crystal can still have unstable vibrations.", "The remaining notes are on the crystal's structure and ground state.", "r²SCAN puts Cu's and Ag's filled d levels too high, so such a compound's gap is typically 0.6 to 1.1 eV too narrow, and can close."], "caution": "Some of these results are doubtful; see the notes after them.", "values": {"bulk_modulus_GPa": 55.1, "shear_modulus_GPa": 18.5, "young_modulus_GPa": 49.9, "poisson_ratio": 0.35, "elastically_stable": true, "elastic_constants_GPa": {"C11": 95.7, "C12": 50.1, "C13": 33.4, "C22": 121, "C23": 38.8, "C33": 98.0, "C44": 33.2, "C55": 11.1, "C66": 7.2, "C15": -15.5, "C25": -9.9, "C35": -8.9, "C46": -2.9}, "density_g_per_cm3": 4.64, "hydrostatic_bulk_modulus_GPa": 48.1, "bulk_modulus_bounds_GPa": [48.1, 62.1], "shear_modulus_bounds_GPa": [13.9, 23.1], "universal_anisotropy_index": 3.6, "bulk_over_shear_modulus": 2.98, "young_moduli_along_x_y_z_GPa": [60.8, 89.3, 80.4], "linear_compressibilities_along_x_y_z_per_TPa": [9.53, 3.77, 7.53], "longitudinal_sound_speed_km_per_s": 4.15, "transverse_sound_speed_km_per_s": 2.0, "mean_sound_speed_km_per_s": 2.25, "debye_temperature_K": 234, "minimum_lattice_thermal_conductivity_W_per_m_K": 0.55}, "structure": {"cell": {"a": 6.668, "b": 4.029, "c": 6.958, "beta": 91.64}, "sites": [["Ag", "2m", 0.415, 0, 0.704], ["Y", "1a", 0, 0, 0], ["Y", "1f", 0, 0.5, 0.5], ["S", "2m", 0.2166, 0, 0.3396], ["S", "2n", 0.2234, 0.5, 0.8414]], "relaxed_in": "r²SCAN", "starting_structure": "a calculated one from the Alexandria database"}, "ground_state": {"method": "r²SCAN", "program": "dft", "energy_above_hull_meV_per_atom": 13, "magnetic_order": "none"}, "notes_on_the_results": {"notes": ["The crystal is so anisotropic that its polycrystal's shear modulus, and what follows from that, is only a rough guide.", "The remaining notes are on the crystal's structure and ground state.", "The crystal lies 13 meV per atom above another structure of this formula, one built by analogy with a form of YCuS₂, in space group Pnma."]}, "run_times": {"this_property": ["r²SCAN relaxation in a fixed cell for the elastic constants, 5 runs (8 atoms, 90 k-points): from 17 s (3 steps) to 34 s (5 steps) on 4 vCPUs (Intel Xeon), summing to 2.2 min.", "r²SCAN relaxation in a fixed cell for the elastic constants, 4 runs (8 atoms, 90 k-points): from 5 s to 14 s (both of those: 4 steps) on 16 vCPUs, summing to 36 s.", "Together these used 18 vCPU-minutes."]}}